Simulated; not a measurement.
{"series": "Knocking Ga, kicked with one shared ligand, off a rearranged form of amorphous InGaZnO₄ with OH, along the normal, after a modification (added HCl)", "what_changes": "the coverage, and with it the site", "about": "These values are gathered from the members' own records, and the series may have further members that aren't given here. A pair of members is compared in the methods that have both. The methods disagree on it if two put it in opposite orders, each by more than any stated margin, and it's otherwise too close to tell if one is within that margin. Signs are counted likewise. A percentage is null where the mean size is within the margin. Agreement between methods doesn't show that they're right.", "quantities": [{"quantity": "the least kick that takes it off, in eV", "methods_and_checks": ["Molecular dynamics in r²SCAN in VASP, on few k-points, with each threshold found to within 3%. Where surfaces are compared, each has one site, chosen for its few bonds to the host, and beside a foreign atom if any is. It needn't be the easiest site. A group's atoms all get the same velocity, and the threshold for a recoil of just one of them could be quite different. A sample was searched again in other functionals. Three thresholds in r²SCAN were checked against electron-beam damage. A threshold's largest part is the energy to free an atom, which was checked by 24 elements' cohesive energies, without zero-point or spin–orbit terms. In r²SCAN those are a mean of 0.36 eV (6%) off, and the differences between elements 0.51 eV (25%), of which 94% have the right sign. The three thresholds meet the marks that were set beforehand, and those differences miss theirs, of 20%. Neither check has a surface of this sort, so it's unchecked."], "members": [{"member": "4 in the cell, or 3.4 per nm²: GaCl from atom 103, with 5 bonds to Ga and O", "note": "GaCl₂OZn(OH) leaves. Its own record lists doubts.", "r²SCAN": 11.6}, {"member": "6 in the cell, or 5.2 per nm²: GaCl from atom 98, with 5 bonds to O and Zn", "note": "GaCl₂OZn(OH) leaves. Its own record lists doubts.", "r²SCAN": 10.5}]}, {"quantity": "the frozen removal energy, in eV", "methods_and_checks": ["In VASP, on few k-points. The energy to take the kicked atoms far away with every atom frozen, theirs and the slab's, as single points on the r²SCAN structure. The slab and the free atoms are each neutral, and each the lowest that a few starting spins led to. The other methods start from r²SCAN's electronic states, and only rVV10 has long-range dispersion. Nothing relaxes, so it's more than a desorption energy. It can't be measured."], "members": [{"member": "4 in the cell, or 3.4 per nm²: GaCl from atom 103, with 5 bonds to Ga and O", "note": "Its own record lists doubts.", "r²SCAN": 9.75, "r²SCAN+rVV10": 10.13, "PBEsol": 9.52, "RPBE": 7.44, "HSE06": 9.8}, {"member": "6 in the cell, or 5.2 per nm²: GaCl from atom 98, with 5 bonds to O and Zn", "note": "Its own record lists doubts.", "r²SCAN": 9.36, "r²SCAN+rVV10": 9.74, "PBEsol": 9.06, "RPBE": 7.03, "HSE06": 9.51}], "agreement": {"margin": 0.1, "all methods": {"on_each_member's_sign": {"agree": 2, "disagree": 0}, "on_each_pair's_order": {"agree": 1, "disagree": 0}}, "r²SCAN+rVV10 against r²SCAN": {"on_each_member's_sign": {"agree": 2, "disagree": 0}, "on_each_pair's_order": {"agree": 1, "disagree": 0}, "mean_difference": 0.38, "mean_absolute_difference_as_percent_of_the_mean_size": 4.0, "mean_absolute_difference_in_changes_between_members_as_percent_of_their_mean_size": 0.0}, "PBEsol against r²SCAN": {"on_each_member's_sign": {"agree": 2, "disagree": 0}, "on_each_pair's_order": {"agree": 1, "disagree": 0}, "mean_difference": -0.265, "mean_absolute_difference_as_percent_of_the_mean_size": 2.8, "mean_absolute_difference_in_changes_between_members_as_percent_of_their_mean_size": 17.9}, "RPBE against r²SCAN": {"on_each_member's_sign": {"agree": 2, "disagree": 0}, "on_each_pair's_order": {"agree": 1, "disagree": 0}, "mean_difference": -2.32, "mean_absolute_difference_as_percent_of_the_mean_size": 24.3, "mean_absolute_difference_in_changes_between_members_as_percent_of_their_mean_size": 5.1}, "HSE06 against r²SCAN": {"on_each_member's_sign": {"agree": 2, "disagree": 0}, "on_each_pair's_order": {"agree": 1, "disagree": 0}, "mean_difference": 0.1, "mean_absolute_difference_as_percent_of_the_mean_size": 1.0, "mean_absolute_difference_in_changes_between_members_as_percent_of_their_mean_size": 25.6}}}]}